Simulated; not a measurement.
{"formula": "Ba2RuH6", "space_group": "Fm-3m", "property": "Bader charges", "method": {"name": "r²SCAN, with Bader's analysis of the density", "program": "our DFT code", "known_error": "In our tests on over 100 crystals, our DFT code's and VASP's mean charges of an element differed by 0.01 e in the median, and by about 0.3 e at most, in perchlorates, where our DFT code's match a calculation with all the electrons."}, "notes": ["A Bader charge is not an oxidation state: in a salt it's usually smaller, and in an alloy it also counts how the atoms share the space.", "Our own script averages the atoms' charges, and gives any maximum of the density on a bond between two like atoms of a non-metal or metalloid to those atoms.", "The remaining notes are on the crystal's structure and ground state.", "The gap in r²SCAN is typically 20 to 30% too narrow, by our tests."], "structure": {"cell": {"a": 8.031}, "sites": [["Ba", "8c", 0.25, 0.25, 0.25], ["Ru", "4a", 0, 0, 0], ["H", "24e", 0.2151, 0, 0]], "relaxed_in": "r²SCAN", "starting_structure": "a calculated one from the Materials Project"}, "values": {"mean_charges_e": {"Ba": 1.46, "Ru": 0.13, "H": -0.51}, "mean_basin_volumes_Å3": {"Ba": 26.3, "Ru": 17.2, "H": 9.9}}, "ground_state": {"method": "r²SCAN", "program": "our DFT code", "energy_above_hull_meV_per_atom": 0, "magnetic_order": "none"}, "run_times": {"this_property": ["Our DFT code, r²SCAN single point with Bader charges (9 atoms, 7×7×7 k-mesh): 6 s on 4 vCPUs (AMD EPYC)."]}}